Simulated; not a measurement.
{"material": "amorphous As₃₂Ge₃₁Te₃₇", "nominal_atomic_percent": {"As": 32.0, "Ge": 31.0, "Te": 37.0}, "how_its_cells_were_made": "A learned potential (a NEP) cooled 6 melts of about 100 atoms (starting temperature 1200 K) at 0.7 K/ps, under 0.3 GPa, and another, PET-MAD, annealed them. VASP, in r²SCAN+rVV10 without spin, then relaxed each glass's atoms and volume at 0 K. The melts were cooled under a load, which was chosen to bring six trial glasses near their measured densities. So fast a quench leaves more disorder than a real glass has, and the composition may really crystallise or unmix.", "cell": "Number 1 of 6. One cell's values scatter about the glass's.", "atoms_in_the_cell": {"As": 32, "Ge": 31, "Te": 37}, "structure": {"method": "A learned potential's quench, last relaxed in r²SCAN+rVV10 by our DFT code.", "cubic_cell_side_angstrom": 14.289, "positions_angstrom": {"As": [[7.18, 12.14, 10.47], [7.97, 4.32, 2.68], [14.09, 9.21, 7.09], [13.93, 9.03, 3.34], [9.3, 5.14, 11.22], [4.59, 2.55, 1.74], [0.83, 4.82, 14.12], [6.12, 1.73, 3.57], [6.69, 8.8, 6.29], [7.09, 8.09, 10.42], [0.7, 9.92, 10.48], [9.82, 3.6, 14.1], [11.2, 5.99, 2.28], [13.19, 1.26, 12.71], [12.42, 9.15, 5.23], [3.21, 8.78, 4.65], [8.21, 13.5, 8.63], [10.93, 1.81, 11.89], [6.4, 5.22, 13.42], [11.36, 3.89, 10.65], [7.26, 12.11, 6.89], [4.52, 2.45, 5.27], [10.43, 4.69, 4.33], [1.35, 2.84, 3.61], [11.22, 2.46, 3.45], [8.59, 8.93, 12.19], [5.39, 9.83, 9.9], [6.17, 2.75, 14.16], [3.52, 9.64, 1.39], [11.66, 11.5, 5.39], [8.19, 2.34, 1.23], [9.05, 5.77, 0.93]], "Ge": [[1.88, 4.53, 9.65], [9.8, 11.13, 3.8], [13.48, 3.69, 7.93], [4.33, 9.79, 6.65], [13.67, 2.89, 0.26], [13.37, 5.02, 11.78], [6.26, 2.54, 7.05], [1.61, 1.01, 7.65], [6.98, 13.85, 5.08], [6.64, 13.75, 12.26], [1.49, 10.47, 4.19], [11.68, 3.74, 1.41], [4.78, 12.29, 7.05], [6.31, 0.72, 8.74], [6.96, 13.77, 1.8], [4.23, 2.76, 10.34], [5.48, 4.67, 2.52], [8.84, 4.95, 8.82], [13.04, 10.84, 1.9], [1.89, 7.99, 11.74], [7.64, 9.97, 4.31], [10.39, 7.38, 11.31], [9.27, 11.19, 11.36], [11.46, 12.42, 11.9], [13.37, 2.89, 4.57], [3.16, 3.88, 13.83], [0.25, 11.4, 14.19], [7.28, 6.47, 5.18], [11.68, 8.22, 9.24], [8.23, 8.76, 8.29], [3.83, 9.72, 11.85]], "Te": [[4.3, 5.12, 11.64], [4.39, 13.77, 13.56], [10.06, 10.57, 8.76], [3.43, 14.09, 5.51], [4.59, 6.33, 0.67], [0.41, 2.33, 10.19], [0.69, 1.16, 1.73], [4.74, 5.41, 4.89], [1.35, 8.79, 0.03], [5.36, 10.21, 13.93], [5.79, 11.66, 3.52], [2.22, 11.8, 11.49], [12.88, 10.18, 12.12], [10.01, 6.95, 7.42], [12.07, 6.86, 13.26], [4.23, 13.48, 9.34], [10.54, 10.18, 1.47], [11.69, 14.2, 9.98], [8.49, 2.15, 5.82], [8.39, 12.93, 13.95], [2.72, 1.42, 12.21], [14.06, 6.35, 9.49], [12.79, 5.29, 5.54], [1.06, 11.44, 6.61], [1.5, 7.41, 6.03], [12.99, 12.87, 3.61], [10.1, 2.78, 8.15], [13.35, 1.09, 6.48], [6.27, 4.86, 8.28], [1.89, 3.74, 7.03], [9.16, 13.65, 3.42], [1.21, 5.2, 2.44], [3.64, 8.22, 8.63], [7.37, 7.88, 2.82], [2.34, 11.93, 2.12], [11.98, 13.65, 14.21], [6.79, 1.87, 11.05]]}}, "density": {"method": "The volume that VASP's r²SCAN+rVV10 gave after the learned potential's quench.", "known_error": "It was about 4% under the measured density in 32 chalcogenide glasses and films.", "g_per_cm3": 5.33}, "thermal_conductivity": {"method": "Calculated by the harmonic theory of Allen and Feldman, in r²SCAN+rVV10 without spin, by our plane-wave PAW DFT code. That relaxed the cell's atoms again at its volume, to 0.003 eV/Å, and found its force constants by perturbation theory, at 300 eV and Γ. They were interpolated to 4×4×4 wavevectors. The long-ranged forces of the Born charges are left out in this cell, where the filled and empty levels at that k-point, which may be a defect's, lie within 0.5 eV, and the levels there are smeared by 0.05 eV. A mode's diffusivity sums its couplings to the others by the heat flux, and we gave that sum's delta function a Gaussian's standard deviation of 0.37 meV, which is four spacings of the lower half of the modes. The modes have Bose–Einstein statistics, and the structure is frozen at every temperature. Anharmonicity, the long free paths of sound waves, any electrons' heat and a film's interfaces are left out.", "known_error": "It usually reads low, and it failed its check on changes. For about 35 chalcogenide glasses and films at room temperature, it gave a median of about 0.75 of the measured value, and 0.6 to 1.15 for eight in ten. Most bulk selenides read about 0.7, as did Ge₂Sb₂Te₅, the best-measured film, while one laboratory's films and two Te-rich glasses mostly read high. It followed the changes among bulk Ge–Ga–Se glasses, but among like tellurides it did worse than assuming none. Other temperatures are unchecked, and many such glasses soften or crystallise below 600 K.", "at_300_k_w_per_m_k": 0.149, "along_x_y_and_z_at_300_k_w_per_m_k": [0.153, 0.131, 0.162], "by_temperature_w_per_m_k": {"100 K": 0.137, "150 K": 0.144, "200 K": 0.146, "250 K": 0.148, "300 K": 0.149, "400 K": 0.149, "500 K": 0.15, "600 K": 0.15}}, "run_times": ["r²SCAN+rVV10 relaxation, perturbation theory and Allen–Feldman sums in our DFT code (100 atoms): 1,012 s on 16 vCPUs (AMD EPYC)."]}